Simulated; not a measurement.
{"material": "amorphous SiO₂/largely crystalline HfO₂ with an oxide layer of 50% Ba and 50% V", "family": "dipole layers between amorphous silica and largely crystalline hafnia", "design": {"dopant": "Ba", "codopant": "V", "share": 50}, "added_cations_1e14_per_cm2": {"Ba": 3.63, "V": 3.63}, "method": "Learned potentials made this structure. NEP89 quenched the two films, and PET-MAD relaxed them, and then, with every mass set to 25 u, melted the middle of the stack at 5000 K, held it at 3200 K for 4.5 ps, cooled it to 1400 K in 9 ps and then to 100 K, and relaxed it. r²SCAN at 500 eV (PAW, Γ point, dipole correction) then relaxed it for up to 12 steps, towards 0.12 eV/Å. Atoms tagged 0 stayed where the potentials put them, and those tagged 2 moved as one body. The undoped stacks' and crystalline oxides' values were calculated beforehand in the DFT code, with the same PAW files. A threshold shift is the vacuum step of a blank, which is the same stack with a layer of HfO₂, less this stack's.", "check_against_measurements": "This method missed its check: for six elements, differences between mean shifts were 0.32 V off, where 0.25 was allowed and predicting no change gives 0.44. That supports a large change's direction, and not its size. The other quantities are unchecked. No measured shift was compared for Ba. No measured shift was compared for V.", "limits": "There is no silicon channel, gate metal or fixed charge, and the layer was put at the interface by hand. The potentials have no explicit long-range electrostatics. PET-MAD's energies favour large dipoles more than r²SCAN's do, so it probably exaggerates differences between layers. The slab's free faces can set its gap. The melt's height is fixed by an assumed volume for each oxide, which the added thickness mostly repeats.", "note": "This is one small glass. Its step scatters from glass to glass by 0.6 to 1.2 V, depending on the layer, so only the mean of many is a prediction. A state's shares are as the DFT code divides it among the atoms, and another division would give other shares.", "zero_of_the_shifts": "The blank only adds HfO₂ to HfO₂, which should shift nothing, yet its vacuum step lies 0.26 ± 0.05 V from that of the stack with no layer, for an unknown cause. So the zero of these shifts is unsure by about that much, and those from the blank were mostly more negative than the measured ones.", "threshold_shift_of_all_cells_V": {"mean": -0.621, "standard_error": 0.083, "cells": 127, "mean_from_the_stack_with_no_layer": -0.362}, "r2SCAN": {"vacuum_step_hafnia_less_silica_eV": -1.043, "slab_gap_eV": 2.451, "highest_filled_state_shares": {"O": 0.94, "Si": 0.04, "Hf": 0.0, "Ba": 0.02, "V": 0.0}, "lowest_empty_state_shares": {"O": 0.27, "Si": 0.0, "Hf": 0.02, "Ba": 0.0, "V": 0.7}, "threshold_shift_V": -0.234, "largest_force_left_eV_per_angstrom": 0.058, "dopants": {"Ba": {"effective_coordination_number": 6.53, "oxygen_bond_angstrom": 2.752, "share_of_its_oxygens_on_Si": 0.39, "share_of_its_oxygens_on_Hf": 0.35}, "V": {"effective_coordination_number": 3.94, "oxygen_bond_angstrom": 1.727, "share_of_its_oxygens_on_Si": 0.0, "share_of_its_oxygens_on_Hf": 0.53}}, "Si_O_Si_bridges": 46, "oxygens_on_one_Si": 4, "O_O_bonds": 0}, "structure_from_the_learned_potentials": {"cell_angstrom": [10.5, 10.5, 30.0], "elements": "O O O O O O Si O Si Si Si O O O O O Si Si Si O O O O O O Si Si Si O O O Si O O O O Si O O O O Si O O O O Si Si O O Si Si O O Si O O O O O Si Si Si Si O O O Si O O O Si O O Hf O O Hf Hf Hf O O O Hf O O O O Hf O O O Hf O O Hf O O O O Hf O Hf O O Hf O O O O O O Hf Hf Hf O Hf Hf O O O Hf Hf O Hf O O O Hf O Hf O O O O O O O O Hf Hf O O Hf O Ba O O V O O V Ba O O O O Ba O O O O Ba V O V", "tags": "0100011001001011101011011001110111101000011011110111000011000001101010102222111211211221221221212221112212222111221111111222111212112121212222111111111111111111111111", "positions_angstrom": [[2.609, 7.785, 8.366], [6.974, 4.935, 11.644], [5.663, 5.964, 8.583], [4.306, 8.141, 6.418], [8.296, 1.01, 6.255], [7.556, 7.54, 12.514], [7.914, 0.58, 11.178], [8.242, 5.737, 7.578], [5.286, 4.387, 8.517], [9.862, 4.255, 11.966], [10.488, 8.053, 6.532], [6.395, 3.799, 7.508], [3.099, 2.899, 11.913], [2.153, 3.563, 5.798], [5.553, 3.689, 9.946], [1.146, 9.72, 9.649], [2.305, 4.308, 11.597], [8.825, 5.439, 6.092], [1.284, 8.139, 9.25], [3.838, 4.085, 7.855], [4.559, 1.222, 10.164], [3.01, 5.72, 11.932], [0.274, 1.742, 6.088], [7.61, 2.195, 11.007], [5.59, 9.013, 13.322], [6.728, 1.001, 6.585], [0.624, 3.317, 6.332], [4.008, 9.447, 13.172], [7.717, 6.847, 9.917], [9.464, 0.33, 10.79], [6.477, 1.127, 8.213], [5.626, 0.323, 9.324], [0.925, 4.214, 12.442], [6.776, 10.274, 10.339], [5.553, 2.639, 12.298], [6.797, 8.0, 7.602], [0.696, 3.394, 9.471], [1.538, 8.068, 6.014], [9.853, 0.628, 8.282], [2.889, 5.972, 6.343], [6.051, 10.086, 6.161], [2.174, 7.182, 12.102], [1.006, 1.826, 9.811], [4.785, 4.361, 5.438], [3.952, 0.505, 12.559], [1.952, 4.256, 10.016], [4.276, 1.801, 11.664], [0.135, 0.472, 9.666], [9.567, 6.902, 5.794], [9.883, 3.779, 10.372], [7.205, 8.946, 13.346], [7.867, 6.323, 11.442], [9.976, 4.324, 5.762], [4.895, 9.647, 8.483], [7.15, 6.618, 8.395], [6.222, 2.207, 5.601], [1.278, 7.158, 13.407], [1.358, 7.353, 10.656], [7.487, 4.775, 5.329], [0.604, 3.731, 7.887], [3.409, 4.463, 6.321], [5.507, 8.925, 7.164], [6.265, 3.812, 5.887], [6.526, 3.42, 11.23], [3.334, 8.368, 12.148], [0.049, 7.833, 8.184], [8.964, 3.583, 13.093], [2.859, 7.511, 6.783], [9.358, 5.845, 11.874], [9.984, 9.557, 6.183], [7.768, 10.38, 12.67], [9.77, 0.587, 6.676], [8.825, 3.601, 22.657], [1.832, 8.852, 22.664], [7.075, 10.265, 23.142], [3.575, 1.206, 24.671], [10.458, 7.474, 20.158], [7.089, 0.497, 19.232], [1.7, 3.614, 20.558], [5.327, 2.353, 24.245], [0.565, 5.2, 16.612], [8.52, 1.891, 19.346], [3.58, 8.897, 24.622], [3.739, 0.644, 19.358], [3.196, 9.599, 14.53], [1.828, 6.13, 22.854], [7.078, 6.456, 24.666], [6.089, 3.101, 16.536], [7.076, 5.015, 23.141], [1.827, 3.602, 22.66], [5.616, 1.776, 19.652], [5.33, 3.599, 22.658], [3.576, 10.265, 23.146], [7.193, 7.486, 20.777], [8.826, 8.85, 22.66], [8.836, 8.535, 20.647], [0.078, 6.456, 24.669], [5.325, 0.878, 22.857], [7.077, 1.207, 24.667], [3.763, 4.02, 15.862], [0.19, 6.236, 18.442], [3.544, 10.022, 21.009], [8.826, 2.353, 24.242], [3.578, 3.648, 24.616], [3.529, 7.533, 20.654], [1.829, 7.601, 24.246], [1.827, 0.88, 22.856], [0.076, 1.208, 24.669], [3.579, 6.454, 24.667], [1.812, 10.363, 19.054], [4.727, 4.329, 18.631], [1.759, 4.954, 19.049], [0.077, 10.266, 23.145], [3.577, 5.015, 23.14], [10.42, 0.832, 18.926], [9.916, 0.228, 16.951], [5.185, 3.559, 20.462], [3.45, 6.135, 19.131], [0.074, 4.772, 21.13], [4.039, 0.695, 17.262], [0.633, 2.773, 15.186], [5.328, 7.602, 24.242], [1.827, 2.352, 24.244], [0.076, 8.898, 24.62], [5.426, 8.397, 20.598], [3.614, 4.833, 20.977], [7.008, 0.116, 17.156], [8.827, 0.877, 22.854], [1.751, 8.736, 20.396], [5.325, 8.85, 22.658], [8.75, 9.155, 16.804], [0.049, 9.965, 20.957], [5.328, 6.127, 22.852], [3.269, 2.343, 20.271], [7.074, 8.898, 24.617], [5.081, 8.613, 16.375], [7.077, 3.649, 24.618], [7.122, 10.067, 21.015], [0.074, 3.649, 24.616], [0.077, 5.017, 23.142], [8.828, 7.602, 24.245], [8.828, 6.129, 22.854], [7.276, 7.85, 17.5], [8.979, 3.68, 20.388], [5.412, 6.971, 19.022], [2.914, 1.732, 14.935], [7.041, 4.266, 20.857], [3.987, 6.345, 17.156], [5.067, 4.344, 16.81], [0.213, 2.298, 20.426], [1.969, 7.52, 18.65], [0.122, 3.47, 16.595], [9.059, 5.892, 14.859], [6.273, 5.754, 16.346], [0.703, 2.433, 17.905], [5.52, 0.58, 15.068], [7.972, 8.895, 14.804], [8.002, 1.868, 14.806], [8.966, 3.568, 16.382], [9.999, 7.621, 16.994], [5.326, 9.746, 19.084], [9.264, 4.958, 18.919], [2.213, 7.618, 15.745], [5.358, 10.355, 16.509], [8.788, 9.681, 18.941], [5.739, 7.157, 17.278]]}, "structure_after_r2SCAN": {"cell_angstrom": [10.5, 10.5, 30.0], "elements": "O O O O O O Si O Si Si Si O O O O O Si Si Si O O O O O O Si Si Si O O O Si O O O O Si O O O O Si O O O O Si Si O O Si Si O O Si O O O O O Si Si Si Si O O O Si O O O Si O O Hf O O Hf Hf Hf O O O Hf O O O O Hf O O O Hf O O Hf O O O O Hf O Hf O O Hf O O O O O O Hf Hf Hf O Hf Hf O O O Hf Hf O Hf O O O Hf O Hf O O O O O O O O Hf Hf O O Hf O Ba O O V O O V Ba O O O O Ba O O O O Ba V O V", "tags": "0100011001001011101011011001110111101000011011110111000011000001101010102222111211211221221221212221112212222111221111111222111212112121212222111111111111111111111111", "positions_angstrom": [[2.609, 7.785, 8.366], [6.983, 4.925, 11.601], [5.663, 5.964, 8.583], [4.306, 8.141, 6.418], [8.296, 1.01, 6.255], [7.584, 7.522, 12.444], [7.931, 0.575, 11.128], [8.242, 5.737, 7.578], [5.286, 4.387, 8.517], [9.868, 4.215, 11.908], [10.488, 8.053, 6.532], [6.395, 3.799, 7.508], [3.114, 2.9, 11.886], [2.153, 3.563, 5.798], [5.54, 3.684, 9.939], [1.157, 9.712, 9.642], [2.316, 4.306, 11.578], [8.825, 5.439, 6.092], [1.281, 8.133, 9.239], [3.838, 4.085, 7.855], [4.584, 1.23, 10.132], [3.004, 5.722, 11.92], [0.274, 1.742, 6.088], [7.602, 2.177, 10.938], [5.59, 8.971, 13.168], [6.728, 1.001, 6.585], [0.624, 3.317, 6.332], [4.014, 9.431, 13.073], [7.748, 6.848, 9.889], [9.493, 0.344, 10.778], [6.477, 1.127, 8.213], [5.641, 0.312, 9.315], [0.924, 4.197, 12.397], [6.808, 10.243, 10.293], [5.569, 2.626, 12.275], [6.797, 8.0, 7.602], [0.73, 3.379, 9.456], [1.538, 8.068, 6.014], [9.853, 0.628, 8.282], [2.889, 5.972, 6.343], [6.051, 10.086, 6.161], [2.148, 7.17, 12.053], [1.054, 1.812, 9.786], [4.785, 4.361, 5.438], [3.951, 0.488, 12.478], [1.973, 4.254, 9.996], [4.291, 1.806, 11.628], [0.16, 0.472, 9.651], [9.567, 6.902, 5.794], [9.896, 3.741, 10.324], [7.202, 8.929, 13.24], [7.887, 6.299, 11.399], [9.976, 4.324, 5.762], [4.895, 9.647, 8.483], [7.15, 6.618, 8.395], [6.222, 2.207, 5.601], [1.229, 7.155, 13.34], [1.326, 7.315, 10.619], [7.487, 4.775, 5.329], [0.604, 3.731, 7.887], [3.409, 4.463, 6.321], [5.507, 8.925, 7.164], [6.265, 3.812, 5.887], [6.534, 3.406, 11.205], [3.292, 8.365, 12.071], [0.049, 7.833, 8.184], [8.951, 3.532, 13.001], [2.859, 7.511, 6.783], [9.373, 5.806, 11.817], [9.984, 9.557, 6.183], [7.772, 10.37, 12.609], [9.77, 0.587, 6.676], [8.836, 3.566, 22.397], [1.844, 8.816, 22.404], [7.087, 10.23, 22.883], [3.587, 1.17, 24.411], [10.48, 7.458, 19.932], [7.111, 0.487, 18.99], [1.718, 3.585, 20.308], [5.338, 2.317, 23.985], [0.654, 5.202, 16.407], [8.54, 1.879, 19.078], [3.592, 8.862, 24.362], [3.764, 0.622, 19.115], [3.238, 9.585, 14.448], [1.84, 6.095, 22.595], [7.09, 6.421, 24.407], [6.232, 3.052, 16.422], [7.088, 4.98, 22.881], [1.839, 3.567, 22.4], [5.637, 1.743, 19.441], [5.342, 3.564, 22.398], [3.588, 10.229, 22.886], [7.215, 7.462, 20.539], [8.838, 8.814, 22.401], [8.846, 8.514, 20.399], [0.09, 6.421, 24.409], [5.337, 0.843, 22.597], [7.089, 1.172, 24.407], [3.952, 3.962, 15.574], [0.217, 6.199, 18.251], [3.569, 9.995, 20.753], [8.838, 2.318, 23.982], [3.59, 3.612, 24.356], [3.551, 7.511, 20.414], [1.841, 7.566, 23.987], [1.839, 0.844, 22.596], [0.088, 1.172, 24.409], [3.59, 6.419, 24.407], [1.838, 10.327, 18.804], [4.756, 4.298, 18.394], [1.791, 4.926, 18.806], [0.089, 10.231, 22.885], [3.589, 4.98, 22.881], [10.45, 0.808, 18.695], [9.942, 0.212, 16.71], [5.205, 3.529, 20.217], [3.482, 6.103, 18.898], [0.088, 4.748, 20.861], [4.062, 0.679, 17.034], [0.667, 2.793, 14.954], [5.34, 7.567, 23.983], [1.839, 2.317, 23.985], [0.088, 8.862, 24.36], [5.448, 8.378, 20.346], [3.628, 4.806, 20.723], [7.037, 0.096, 16.931], [8.839, 0.841, 22.594], [1.778, 8.712, 20.145], [5.337, 8.815, 22.398], [8.791, 9.121, 16.619], [0.068, 9.95, 20.701], [5.34, 6.092, 22.592], [3.282, 2.322, 20.009], [7.086, 8.863, 24.357], [5.143, 8.572, 16.164], [7.089, 3.614, 24.359], [7.137, 10.035, 20.758], [0.086, 3.614, 24.356], [0.088, 4.982, 22.882], [8.839, 7.567, 23.986], [8.84, 6.094, 22.595], [7.316, 7.828, 17.336], [8.984, 3.659, 20.125], [5.447, 6.93, 18.813], [2.912, 1.7, 14.817], [7.057, 4.236, 20.606], [4.05, 6.308, 16.928], [5.194, 4.3, 16.596], [0.228, 2.277, 20.166], [2.0, 7.49, 18.42], [0.204, 3.475, 16.386], [9.1, 5.901, 14.73], [6.362, 5.722, 16.144], [0.786, 2.391, 17.66], [5.566, 0.56, 14.865], [7.97, 8.859, 14.682], [8.075, 1.814, 14.754], [9.048, 3.583, 16.219], [10.029, 7.59, 16.811], [5.348, 9.721, 18.82], [9.26, 4.939, 18.661], [2.232, 7.612, 15.63], [5.386, 10.317, 16.296], [8.82, 9.684, 18.708], [5.788, 7.121, 17.077]]}, "run_times": ["melt and quench of 2 cells with the learned potential PET-MAD, 64 runs (166 atoms): 2,913 to 5,235 s each on 4 vCPUs (AMD EPYC, Intel Xeon).", "r²SCAN relaxation, 128 runs (166 atoms): 122 to 1,188 s each on 16 vCPUs (AMD EPYC, Intel Xeon).", "HSE06 single point, 4 runs (166 atoms): 581 to 1,053 s each on 16 vCPUs (AMD EPYC)."]}